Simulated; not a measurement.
{"formula": "Pd7Cu4Au", "space_group": "P-3m1", "property": "electric field gradients and quadrupole couplings", "method": {"name": "r²SCAN", "program": "our DFT code", "known_error": "These runs use's own PAW data, which differ from the ground state's."}, "notes": ["The gradients are for atoms at rest. Vzz is the tensor's principal value of largest size. A coupling is the size of eQVzz/h, for the isotope's tabulated quadrupole moment Q (Stone, IAEA, INDC(NDS)-0833, 2021). A site's number counts its element's sites in the structure's order.", "Spin–orbit coupling is left out, which can move the gradients at and beside Au. In our tests it moved some heavy elements' by next to nothing, and Bi's in Bi₂Se₃ by over half."], "structure": {"cell": {"a": 4.3, "c": 10.628}, "sites": [["Pd", "1a", 0, 0, 0], ["Pd", "2c", 0, 0, 0.2498], ["Pd", "2d", "1/3", "2/3", 0.1433], ["Pd", "2d", "1/3", "2/3", 0.4013], ["Cu", "2d", "1/3", "2/3", 0.666], ["Cu", "2d", "1/3", "2/3", 0.9025], ["Au", "1b", 0, 0, 0.5]], "relaxed_in": "r²SCAN", "starting_structure": "a calculated one from the Alexandria database"}, "values": {"sites": {"Pd1": {"Vzz_1e21_V_per_m2": 1.2, "asymmetry": 0.0, "isotope": "105Pd", "quadrupole_coupling_size_MHz": 19.2, "highest_NQR_line_MHz": 5.75}, "Pd2": {"Vzz_1e21_V_per_m2": 0.76, "asymmetry": 0.0, "isotope": "105Pd", "quadrupole_coupling_size_MHz": 12.1, "highest_NQR_line_MHz": 3.63}, "Pd3": {"Vzz_1e21_V_per_m2": 0.34, "asymmetry": 0.0, "isotope": "105Pd", "quadrupole_coupling_size_MHz": 5.37, "highest_NQR_line_MHz": 1.61}, "Pd4": {"Vzz_1e21_V_per_m2": 0.32, "asymmetry": 0.0, "isotope": "105Pd", "quadrupole_coupling_size_MHz": 5.03, "highest_NQR_line_MHz": 1.51}, "Cu1": {"Vzz_1e21_V_per_m2": 0.65, "asymmetry": 0.0, "isotope": "63Cu", "quadrupole_coupling_size_MHz": 3.45, "highest_NQR_line_MHz": 1.73}, "Cu2": {"Vzz_1e21_V_per_m2": 0.64, "asymmetry": 0.0, "isotope": "63Cu", "quadrupole_coupling_size_MHz": 3.42, "highest_NQR_line_MHz": 1.71}, "Au": {"Vzz_1e21_V_per_m2": -0.81, "asymmetry": 0.0, "Vzz_axis": "along c (towards a neighbouring Pd)", "isotope": "197Au", "quadrupole_coupling_size_MHz": 10.8, "highest_NQR_line_MHz": 5.38}}}, "ground_state": {"method": "r²SCAN", "program": "our DFT code", "energy_above_hull_meV_per_atom": 58, "magnetic_order": "none"}, "notes_on_the_results": {"notes": ["By Löwdin's projections in our DFT code, Au's d orbitals hold 9.71 electrons, and dxy + dx²−y² − (dxz + dyz)/2 − dz² is +0.04, with z along the axis of Vzz. These counts move charge from anions to cations, so they compare only between sites with like neighbours, and to about 0.03 electron. A positive imbalance makes Vzz more positive, but uneven p orbitals, which aren't counted, often outweigh it.", "The gradient at Pd1, Pd2, Pd3 and Pd4 is what is left of large parts that cancel. In our repeats of gradients over 0.3 × 10²¹ V/m² that passed our other checks, our DFT code's and VASP's sizes differed by over a quarter at 3 of 36 sites of Pd.", "The gradient at Au is less sure than the known error says. Those of linear gold(I) were 11 to 38% too small, and those of square-planar gold(III) up to 1.9 mm/s off, most of all where the measured one is near zero.", "At Pd1, Pd2, Pd3, Pd4, Cu1 and Cu2, a coarser mesh of k-points may change the gradient by up to a quarter, or by 0.04 × 10²¹ V/m² where it is small."]}, "run_times": {"this_property": ["Our DFT code, r²SCAN single point with electric field gradients (12 atoms, 1,125 k-points): 94 s on 4 vCPUs (Intel Xeon).", "Our DFT code, r²SCAN single point with electric field gradients on a coarser k-mesh as a check (12 atoms, 576 k-points): 20 s on 4 vCPUs (Intel Xeon).", "Our DFT code, r²SCAN single point (12 atoms, 576 k-points): 70 s on 4 vCPUs (Intel Xeon).", "Together these used 12 vCPU-minutes."]}}